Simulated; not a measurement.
{"title": "First ligand exchange, on hydroxylated monoclinic ZrO₂(001), with 7.5 bridging OH per nm²: Ta(NMe₂)₅ binds at O–H and loses NMe₂ as HNMe₂", "sort": "first ligand exchange", "process": "Steps of this sort occur in a precursor's half-cycle of atomic layer deposition. These molecules and this surface are one of many combinations that were calculated for comparison, and need not be a working process.", "equation": "O–H* + Ta(NMe₂)₅ → O–Ta(NMe₂)₄* + HNMe₂", "notation": "A star marks what is bound to the surface. NMe₂ is dimethylamido.", "surface": "hydroxylated monoclinic ZrO₂(001), with 7.5 bridging OH per nm²", "molecules": ["Ta(NMe₂)₅, pentakis(dimethylamido)tantalum (PDMAT)", "HNMe₂, dimethylamine"], "series": [{"series": "on several surfaces: Ta(NMe₂)₅ binds at X–H and loses NMe₂ as HNMe₂", "what_changes": "the surface", "here": "hydroxylated monoclinic ZrO₂(001), with 7.5 bridging OH per nm²"}, {"series": "on hydroxylated monoclinic ZrO₂(001), with 7.5 bridging OH per nm²: TaL₅ binds at O–H and loses L as HL", "what_changes": "the ligand L", "here": "NMe₂"}, {"series": "on hydroxylated monoclinic ZrO₂(001), with 7.5 bridging OH per nm²: Ta(NMe₂)₅ loses one NMe₂ after another, the first as it arrives from the gas", "what_changes": "the number of ligands already lost", "here": 0}], "method": {"slab": "The slab was cut from the bulk crystal, with 4 trilayers, of which the lowest is held. Water was split on it, at places that were sought with the learned potential PET-MAD and ranked in r²SCAN+rVV10. Its back has the same ending, which is held too. The cell has r²SCAN+rVV10's own lattice constants. For this record DFT relaxed all but the 36 held atoms of the slab's 120 (Zr₃₂H₁₆O₇₂), in a periodic cell of 10.26 by 10.46 Å at 90° (1.07 nm²) that is 32.5 Å high.", "dft": "Plane-wave PAW DFT in our DFT code, with a cutoff of 540 eV (around which the plane waves fade out), the Γ point alone, Gaussian smearing of 0.01 eV and a dipole correction. Each gas is one molecule in a box, at the same cutoff. Structures were converged on r²SCAN+rVV10's own forces, to 0.03 eV/Å unless a doubt says otherwise, by our optimiser, in which a learned potential only chooses the next point. Each energy is then a single point with a search for lower electronic states, magnetic ones included. The values in HSE06-D3(BJ), rev-vdW-DF2, RPBE and ωB97M-V are such single points on r²SCAN+rVV10's structures, and not those methods' own minima or saddles. RPBE has no dispersion term, so can put a state that dispersion binds, as it does a large adsorbed molecule, far too high.", "search": "Paths were searched with the potential PET-MAD (PET-MAD-S 1.6, learned from r²SCAN without spin), with D3(BJ) added. From 28 choices of reacting atoms it relaxed 224 poses with the bonds half made, tried to climb from 32 of them to saddles, and drove the bonds from 20 other starts, and found 48 paths, repeats included. The choices were of these sorts: at an OH bonded to two Zr, with that group's own hydrogen; at an OH bonded to two Zr, with the proton of a neighbour, an OH bonded to two Zr; at an O atom bonded to two Zr, with the proton of a neighbour, an OH bonded to two Zr; at an OH bonded to two Zr, with that group's own hydrogen, from a start that also touches an OH bonded to two Zr; at an OH bonded to two Zr, with that group's own hydrogen, from a start that also touches an O atom bonded to two Zr. A second learned potential made 181 further searches for saddles and relaxed 200 poses of the adsorbed gas. The path that is given began as the second potential's proposal. 8 of the lowest paths were then tried in DFT. The record gives one that runs downhill from the gas if there is one, and otherwise the lowest, preferring those without side reactions. Each saddle has a negative curvature in DFT, and was followed down on both sides. A lower path, or another reaction altogether, may exist. Any barrier between the gas and the path's start wasn't searched for in DFT.", "zero_point_terms": "They are harmonic, from the vibrations of 15 atoms at and around the reacting bonds, with all the others held. Each is for r²SCAN+rVV10's own states, and needn't suit a method whose value is between others. None is given for a value whose free molecule isn't wholly among those atoms.", "warnings": "The optimiser's points go through the program's interface for dynamics, which can warn of a trajectory's energy whenever the search jumps to an unrelated structure. A real change of electronic state at a given structure shows against its single point, and is then listed as a doubt."}, "known_errors": ["This sort of step missed our check against measurements. Against 4 measured apparent activation energies, of silanes with silica's OH and of water with Al–CH₃, with zero-point terms added, r²SCAN+rVV10 was off by 0.27 eV on average (31% of their mean size), and too low in 2. On the same structures the error was 0.26 eV (30%) in HSE06-D3(BJ), 0.28 eV (33%) in rev-vdW-DF2, 0.48 eV (56%) in RPBE. Of 5 differences over 0.3 eV between those cases, r²SCAN+rVV10 had the right sign in 3, and was off by 0.45 eV (55%) on average. One reference was measured in supercritical CO₂, and one is our slope through two measured rates. No barrier of a metal precursor, or on a nitride, was checked. As a rough test of energies, one molecule's ligand exchanges in r²SCAN+rVV10 released this share of a whole cycle's measured heat, which includes the film's condensation: 72% for Al₂O₃.", "In 97 random steps of this kind, searched with one potential, a second search with twice the tries found a path more than 0.1 eV lower, or one with no barrier, in 16, where barriers averaged 0.9 eV. Three slower ones hadn't ended, and neither search can find a mechanism that wasn't among its routes.", "On our structures, mostly of non-metals, VASP's single points repeated 133 of r²SCAN+rVV10's barriers to 0.008 eV on average (1% of their mean size), and 159 reaction energies to 0.012 eV (1%). A finer k-mesh moved such values by under 0.01 eV on average (under 1%), and by 0.17 eV at most.", "Energies are electronic ones, extrapolated to no smearing, with no zero-point, thermal or entropy terms and no spin–orbit coupling. They hold for this slab and coverage, and the slab's size wasn't varied for this case."], "doubts": ["Some of these results are doubtful; see the notes after them."], "reacting_bonds": {"site_and_mechanism": "at an OH bonded to two Zr, with the proton of a neighbour, an OH bonded to two Zr", "bonds_to_form": ["H110–N123", "Ta121–O114"], "bonds_to_break": ["O103–H110"], "bonds_free_to_break_or_stay": ["Ta121–N123"]}, "outcome": "One saddle was found on the path. The path's largest rise is from the path's end to the products apart.", "values": [{"quantity": "barrier", "definition": "The energy of the saddle less that of the path's start.", "eV": {"r²SCAN+rVV10": 0.16, "HSE06-D3(BJ)": 0.23, "rev-vdW-DF2": 0.23, "RPBE": 0.85, "ωB97M-V": 0.19}, "agreement": "The slab's 4 methods with dispersion span 0.07 eV, or 44% of r²SCAN+rVV10's value.", "zero_point_term_to_add_eV": {"r²SCAN+rVV10": -0.05}}, {"quantity": "saddle's energy from the gas", "definition": "The energy of the saddle less that of the reactants apart. It's negative where the saddle lies below the gas's level.", "eV": {"r²SCAN+rVV10": -1.02, "HSE06-D3(BJ)": -1.16, "rev-vdW-DF2": -0.68, "RPBE": 1.83, "ωB97M-V": -1.12}, "agreement": "The slab's 4 methods with dispersion agree on the sign, and span 0.48 eV, or 47% of r²SCAN+rVV10's value. RPBE, without dispersion, has the opposite sign to r²SCAN+rVV10."}, {"quantity": "reverse barrier", "definition": "The energy of the saddle less that of the path's end.", "eV": {"r²SCAN+rVV10": 0.66, "HSE06-D3(BJ)": 0.68, "rev-vdW-DF2": 0.71, "RPBE": 1.01, "ωB97M-V": 0.73}, "agreement": "The slab's 4 methods with dispersion span 0.07 eV, or 11% of r²SCAN+rVV10's value.", "zero_point_term_to_add_eV": {"r²SCAN+rVV10": -0.1}}, {"quantity": "largest rise", "definition": "Each method's own largest rise from one state to a later one, between the reactants and the products, among the states that it calculated. In r²SCAN+rVV10 it's from the path's end to the products apart.", "eV": {"r²SCAN+rVV10": 1.02, "HSE06-D3(BJ)": 0.9, "rev-vdW-DF2": 0.85, "RPBE": 1.83, "ωB97M-V": 1.15}, "agreement": "The slab's 4 methods with dispersion span 0.30 eV, or 29% of r²SCAN+rVV10's value."}, {"quantity": "adsorption energy", "definition": "The energy of the path's start less that of the reactants apart. It's negative where the gas binds, before it reacts. Only places near the reacting sites were searched.", "eV": {"r²SCAN+rVV10": -1.18, "HSE06-D3(BJ)": -1.39, "rev-vdW-DF2": -0.91, "RPBE": 0.98, "ωB97M-V": -1.31}, "agreement": "The slab's 4 methods with dispersion agree on the sign, and span 0.48 eV, or 41% of r²SCAN+rVV10's value. RPBE, without dispersion, has the opposite sign to r²SCAN+rVV10."}, {"quantity": "reaction energy", "definition": "The energy of the products apart less that of the reactants apart. It's negative where the step releases energy. The surface after was relaxed from this path's end, and may not be in its lowest form.", "eV": {"r²SCAN+rVV10": -0.65, "HSE06-D3(BJ)": -0.94, "rev-vdW-DF2": -0.54, "RPBE": 0.38, "ωB97M-V": -0.7}, "agreement": "The slab's 4 methods with dispersion agree on the sign, and span 0.40 eV, or 62% of r²SCAN+rVV10's value. RPBE, without dispersion, has the opposite sign to r²SCAN+rVV10."}, {"quantity": "reaction energy to the lowest product found", "definition": "The same equation's energy, to the lowest product of a separate search over sites and conformers, which a learned potential proposed and DFT relaxed. No path to that product was calculated. This case's series take this value. Its route or site, before it relaxed: at an OH bonded to two Zr, with that group's own hydrogen, from a start that also touches an O atom bonded to two Zr. In it O107 is bonded to Zr99, Ta121 and Zr95; O115 is bonded to Ta121, Zr100 and Zr95; Ta121 is bonded to O115, N141, N159, O107, N150, N132 and C133. It's the lower of the two in r²SCAN+rVV10, but in RPBE the product of the plain reaction energy lies lower.", "eV": {"r²SCAN+rVV10": -1.72, "HSE06-D3(BJ)": -1.95, "rev-vdW-DF2": -1.24, "RPBE": 1.3, "ωB97M-V": -1.97}, "agreement": "The slab's 4 methods with dispersion agree on the sign, and span 0.73 eV, or 42% of r²SCAN+rVV10's value. RPBE, without dispersion, has the opposite sign to r²SCAN+rVV10."}, {"quantity": "reaction energy before anything leaves", "definition": "The energy of the path's end less that of the reactants apart.", "eV": {"r²SCAN+rVV10": -1.67, "HSE06-D3(BJ)": -1.84, "rev-vdW-DF2": -1.39, "RPBE": 0.83, "ωB97M-V": -1.84}, "agreement": "The slab's 4 methods with dispersion agree on the sign, and span 0.45 eV, or 27% of r²SCAN+rVV10's value. RPBE, without dispersion, has the opposite sign to r²SCAN+rVV10."}, {"quantity": "desorption energy of what leaves", "definition": "The energy of the products apart less that of the path's end. It includes the surface's relaxation afterwards, and no barrier to it was searched for.", "eV": {"r²SCAN+rVV10": 1.02, "HSE06-D3(BJ)": 0.9, "rev-vdW-DF2": 0.85, "RPBE": -0.44, "ωB97M-V": 1.15}, "agreement": "The slab's 4 methods with dispersion agree on the sign, and span 0.30 eV, or 29% of r²SCAN+rVV10's value. RPBE, without dispersion, has the opposite sign to r²SCAN+rVV10."}], "notes": ["Where two minima follow each other on the path, the saddle between them wasn't located. They can differ in conformation or in bonding.", "No rate is given, since the barrier or the vibrations that were calculated don't support one."], "states": {"about": "All of these are r²SCAN+rVV10's, unless a key names another method. An atom's number is its place in the cell, and a bonded neighbour is any atom within about 1.3 times the sum of the covalent radii, which at a saddle can be a mere contact. Energies count from the surface before the step, with any arriving gas far away. An imaginary wavenumber is from DFT's curvature along a direction that the optimiser's model gave, so its size is a lower limit. Stiff vibrations are the harmonic ones above 1300 cm⁻¹, of the atoms around the reacting bonds alone. A slab's gap and edges are those of the whole thin slab at its k-points, surface states and underside included, so they aren't the material's own. Where a molecule has no bound empty level, its LUMO is a state of its box. The dipole is the whole cell's, and is positive where its positive end is on top.", "in_order": [{"state": "the surface before the step", "is": "a minimum", "lengths_Å": {"O103–H110": 0.97}, "stiff_vibrations_per_cm": [3577, 3840], "bonded_neighbours_Å": {"O103": "H110 0.97, Zr99 2.17, Zr94 2.20", "H110": "O103 0.97", "O114": "H117 0.96, Zr97 2.16, Zr94 2.22"}, "bader_charges_e": {"O103": -1.32, "H110": 0.62, "O114": -1.28}, "gap_eV": {"r²SCAN+rVV10": 4.4, "HSE06-D3(BJ)": 5.53}, "band_edges_from_the_vacuum_eV": {"r²SCAN+rVV10": {"highest_filled": -7.1, "lowest_empty": -2.69}, "HSE06-D3(BJ)": {"highest_filled": -7.85, "lowest_empty": -2.32}}, "dipole_e_Å": -0.02}, {"state": "the arriving gas", "is": "a molecule of TaC₁₀H₃₀N₅", "lengths_Å": {"Ta121–N123": 2.03}, "bonded_neighbours_Å": {"Ta121": "N150 1.98, N159 2.03, N123 2.03, N132 2.04, N141 2.04", "N123": "C124 1.44, C122 1.45, Ta121 2.03"}, "bader_charges_e": {"Ta121": 2.64, "N123": -1.22}, "homo_lumo_gap_eV": {"r²SCAN+rVV10": 3.62, "HSE06-D3(BJ)": 4.46}}, {"state": "the path's start", "is": "a minimum", "energy_eV": -1.18, "lengths_Å": {"H110–N123": 3.53, "Ta121–O114": 3.49, "O103–H110": 0.98, "Ta121–N123": 2.05}, "stiff_vibrations_per_cm": [3551, 3790], "bonded_neighbours_Å": {"O103": "H110 0.98, Zr99 2.17, Zr94 2.18", "H110": "O103 0.98", "O114": "H117 0.96, Zr97 2.17, Zr94 2.24", "Ta121": "N150 1.97, N132 2.04, N123 2.05, N141 2.05, N159 2.05", "N123": "C124 1.44, C122 1.45, Ta121 2.05"}, "bader_charges_e": {"O103": -1.31, "H110": 0.61, "O114": -1.28, "Ta121": 2.66, "N123": -1.21, "sum over the atoms from the gas": 0.02}, "gap_eV": {"r²SCAN+rVV10": 2.21, "HSE06-D3(BJ)": 3.1}, "dipole_e_Å": 0.27}, {"state": "intermediate 1", "is": "a minimum", "energy_eV": -1.18, "lengths_Å": {"H110–N123": 3.47, "Ta121–O114": 3.5, "O103–H110": 0.98, "Ta121–N123": 2.05}}, {"state": "the saddle", "is": "a saddle", "energy_eV": -1.02, "lengths_Å": {"H110–N123": 1.6, "Ta121–O114": 2.5, "O103–H110": 1.06, "Ta121–N123": 2.19}, "angles_deg": {"O103–H110–N123": 170, "Ta121–N123–H110": 103, "N123–Ta121–O114": 82}, "imaginary_wavenumber_per_cm": 59, "stiff_vibrations_per_cm": [1356, 1988, 3729], "bonded_neighbours_Å": {"O103": "H110 1.06, Zr94 2.11, Zr99 2.16", "H110": "O103 1.06", "O114": "H117 0.97, Zr97 2.25, Zr94 2.41, Ta121 2.50", "Ta121": "N150 2.00, N159 2.05, N141 2.05, N132 2.06, N123 2.19, O114 2.50", "N123": "C124 1.46, C122 1.47, Ta121 2.19"}, "bader_charges_e": {"O103": -1.32, "H110": 0.59, "O114": -1.29, "Ta121": 2.72, "N123": -1.22}, "gap_eV": {"r²SCAN+rVV10": 2.32, "HSE06-D3(BJ)": 3.2}, "dipole_e_Å": 0.32}, {"state": "the path's end", "is": "a minimum", "energy_eV": -1.67, "lengths_Å": {"H110–N123": 1.03, "Ta121–O114": 2.2, "O103–H110": 2.05, "Ta121–N123": 2.43}, "stiff_vibrations_per_cm": [1315, 1441, 3269, 3518], "bonded_neighbours_Å": {"O103": "Zr94 1.98, Zr99 2.06", "H110": "N123 1.03", "O114": "H117 0.98, Ta121 2.20, Zr97 2.24", "Ta121": "N159 2.01, N150 2.02, N141 2.05, N132 2.06, N123 2.43, O114 2.20", "N123": "H110 1.03, C124 1.47, C122 1.48, Ta121 2.43"}, "bader_charges_e": {"O103": -1.3, "H110": 0.44, "O114": -1.31, "Ta121": 2.73, "N123": -1.13}, "gap_eV": {"r²SCAN+rVV10": 2.64, "HSE06-D3(BJ)": 3.55}, "dipole_e_Å": 0.52, "other_bonds_since_the_reactants": "Zr94–O114 parted"}, {"state": "the surface after the step", "is": "a minimum", "lengths_Å": {"Ta121–O114": 2.11}, "stiff_vibrations_per_cm": [3184], "bonded_neighbours_Å": {"O103": "Zr94 1.96, Zr99 2.05", "O114": "H117 0.99, Ta121 2.11, Zr97 2.23", "Ta121": "N159 1.95, N132 1.99, N141 2.00, N150 2.02, O114 2.11"}, "bader_charges_e": {"O103": -1.29, "O114": -1.31, "Ta121": 2.67}, "gap_eV": {"r²SCAN+rVV10": 3.05, "HSE06-D3(BJ)": 3.99}, "band_edges_from_the_vacuum_eV": {"r²SCAN+rVV10": {"highest_filled": -4.76, "lowest_empty": -1.72}, "HSE06-D3(BJ)": {"highest_filled": -5.36, "lowest_empty": -1.37}}, "dipole_e_Å": 0.57, "other_bonds_since_the_reactants": "Zr94–O114 parted"}, {"state": "the leaving gas", "is": "a molecule of C₂H₇N", "lengths_Å": {"H110–N123": 1.01}, "stiff_vibrations_per_cm": [1477, 3518], "bonded_neighbours_Å": {"H110": "N123 1.01", "N123": "H110 1.01, C122 1.45, C124 1.45"}, "bader_charges_e": {"H110": 0.34, "N123": -1.03}, "homo_lumo_gap_eV": {"r²SCAN+rVV10": 5.15, "HSE06-D3(BJ)": 5.6}}]}, "structures": {"about": "Positions in Å of the reacting groups and the atoms that hold them, with the vacuum along +z. The slab is periodic in its plane, so two bonded atoms may be printed a cell apart. The minima and saddles are r²SCAN+rVV10's.", "the path's start": "Zr94 1.72 2.78 15.60; Zr97 3.79 5.46 15.87; Zr99 -1.33 5.46 15.87; O103 0.51 4.43 16.37; H110 1.12 5.03 16.86; O114 2.94 3.90 17.10; H117 3.53 3.25 17.51; Ta121 2.53 4.03 20.57; C122 -0.35 4.74 21.22; N123 0.78 5.08 20.37; C124 0.35 6.01 19.35; H125 -1.17 4.29 20.65; H126 -0.05 4.03 22.00; H127 -0.75 5.64 21.71; H128 1.17 6.26 18.68; H129 -0.03 6.94 19.79; H130 -0.49 5.59 18.76; C131 1.95 0.98 20.18; N132 1.55 2.36 19.92; C133 0.34 2.33 19.13; H134 1.18 0.46 20.76; H135 2.89 0.94 20.74; H136 2.09 0.42 19.24; H137 0.02 3.34 18.88; H138 -0.48 1.82 19.66; H139 0.49 1.78 18.19; C140 4.67 5.83 19.16; N141 3.49 5.75 19.99; C142 3.06 7.10 20.31; H143 5.04 4.85 18.88; H144 5.48 6.39 19.65; H145 4.46 6.41 18.23; H146 3.86 7.64 20.85; H147 2.17 7.09 20.93; H148 2.83 7.68 19.40; C149 2.61 2.76 23.31; N150 2.56 3.98 22.54; C151 2.53 5.15 23.38; H152 2.63 1.88 22.66; H153 1.73 2.67 23.97; H154 3.50 2.73 23.96; H155 3.41 5.20 24.03; H156 2.50 6.06 22.78; H157 1.64 5.15 24.03; C158 5.44 3.35 21.08; N159 4.28 3.00 20.27; C160 4.70 2.10 19.22; H161 5.16 4.05 21.87; H162 5.87 2.45 21.55; H163 6.24 3.81 20.48; H164 5.42 2.57 18.53; H165 5.21 1.21 19.62; H166 3.84 1.75 18.65", "the saddle": "Zr94 1.64 2.85 15.67; Zr97 3.81 5.49 15.89; Zr99 -1.29 5.44 15.89; O103 0.41 4.31 16.58; H110 0.57 4.45 17.62; O114 2.96 3.99 17.34; H117 3.65 3.32 17.43; Ta121 2.57 4.13 19.80; C122 -0.53 4.50 19.96; N123 0.63 4.90 19.15; C124 0.39 6.30 18.82; H125 -1.46 4.65 19.39; H126 -0.49 3.47 20.27; H127 -0.60 5.12 20.86; H128 1.23 6.72 18.27; H129 0.18 6.90 19.71; H130 -0.53 6.40 18.20; C131 2.20 1.18 20.52; N132 1.66 2.28 19.73; C133 0.53 1.76 19.00; H134 1.43 0.77 21.20; H135 3.04 1.50 21.13; H136 2.52 0.35 19.87; H137 0.14 2.50 18.29; H138 -0.30 1.47 19.67; H139 0.81 0.86 18.45; C140 4.76 6.21 19.04; N141 3.51 5.95 19.71; C142 2.99 7.19 20.25; H143 5.21 5.28 18.70; H144 5.48 6.71 19.71; H145 4.63 6.88 18.18; H146 3.74 7.68 20.89; H147 2.10 7.01 20.86; H148 2.72 7.90 19.46; C149 1.37 3.55 22.57; N150 2.31 4.33 21.77; C151 3.09 5.16 22.68; H152 0.76 2.91 21.95; H153 0.71 4.22 23.14; H154 1.90 2.93 23.30; H155 3.62 4.53 23.41; H156 3.81 5.76 22.15; H157 2.43 5.83 23.26; C158 5.47 3.58 20.67; N159 4.39 3.19 19.78; C160 4.80 2.04 19.01; H161 5.24 4.50 21.20; H162 5.66 2.80 21.42; H163 6.41 3.73 20.11; H164 5.63 2.29 18.33; H165 5.19 1.24 19.67; H166 3.96 1.63 18.45", "the path's end": "Zr94 1.54 2.89 15.59; Zr97 3.81 5.51 15.94; Zr99 -1.21 5.39 15.86; O103 0.49 4.36 16.40; H110 1.03 5.26 18.16; O114 3.16 4.24 17.66; H117 3.41 3.30 17.53; Ta121 3.05 4.43 19.85; C122 -0.32 5.06 19.68; N123 0.99 5.52 19.16; C124 0.97 6.99 19.24; H125 -1.14 5.46 19.07; H126 -0.39 3.98 19.70; H127 -0.44 5.44 20.70; H128 1.87 7.40 18.82; H129 0.87 7.28 20.29; H130 0.10 7.39 18.70; C131 2.28 1.72 20.96; N132 1.96 2.69 19.91; C133 0.90 2.13 19.10; H134 1.40 1.51 21.58; H135 3.07 2.10 21.60; H136 2.60 0.77 20.52; H137 0.63 2.80 18.29; H138 -0.01 1.92 19.70; H139 1.22 1.17 18.66; C140 5.17 6.40 18.90; N141 4.05 6.21 19.80; C142 3.80 7.45 20.51; H143 5.50 5.45 18.49; H144 6.03 6.86 19.41; H145 4.92 7.09 18.08; H146 4.69 7.75 21.08; H147 2.96 7.35 21.19; H148 3.59 8.28 19.81; C149 1.43 4.38 22.49; N150 2.64 4.78 21.79; C151 3.58 5.31 22.76; H152 0.75 3.85 21.83; H153 0.91 5.26 22.91; H154 1.67 3.73 23.34; H155 3.86 4.53 23.49; H156 4.49 5.66 22.28; H157 3.15 6.15 23.33; C158 6.03 3.86 20.54; N159 4.78 3.42 19.95; C160 5.00 2.13 19.30; H161 5.94 4.86 20.96; H162 6.34 3.18 21.34; H163 6.84 3.88 19.79; H164 5.74 2.23 18.48; H165 5.41 1.40 20.01; H166 4.07 1.74 18.89"}, "notes_on_the_results": {"doubts": ["In the saddle the molecule comes within 2.7 Å of its periodic image, so the values are those of a crowded layer.", "This path's product lies 1.1 eV above the lowest that was found in r²SCAN+rVV10, so the rise to it is this path's alone, and the step's may be far lower."]}, "run_times": ["search for the step's paths with the learned potential PET-MAD and D3(BJ) (166 atoms): 7,364 s on 16 vCPUs (AMD EPYC).", "first guesses at the step's saddles with the learned potential PET-MAD and D3(BJ) (166 atoms): 1,169 s on 16 vCPUs (AMD EPYC).", "searches for saddles and their ends with a learned potential, and not DFT, 3 runs (166 atoms): 25 to 334 s each on one shared H100.", "turning groups about their bonds, with no energies: 3 s on 4 vCPUs (AMD EPYC).", "relaxations with a learned potential, and not DFT, 2 runs (156 to 166 atoms): 43 to 51 s each on one shared H100.", "checks of the proposed structures with the learned potential PET-MAD and D3(BJ), 2 runs (166 atoms): 113 to 2,656 s each on 8 vCPUs (AMD EPYC).", "r²SCAN+rVV10 relaxation in our DFT code, with the learned potential PET-MAD choosing the steps, 10 runs (120 to 166 atoms): 61 to 273 s each on 16 vCPUs (AMD EPYC, Intel Xeon).", "r²SCAN+rVV10 single point in our DFT code, with a search for lower electronic states, 14 runs (120 to 166 atoms): 102 to 354 s each on 16 vCPUs (AMD EPYC, Intel Xeon, Intel Xeon 6975P-C, Intel Xeon Platinum 8259CL).", "r²SCAN+rVV10 relaxation of a molecule in our DFT code, with the learned potential PET-MAD choosing the steps (46 atoms): 52 s on 16 vCPUs (AMD EPYC).", "r²SCAN+rVV10 single point of a molecule in our DFT code, with a search for lower electronic states (46 atoms): 48 s on 16 vCPUs (AMD EPYC).", "r²SCAN+rVV10 search for saddles and their ends in our DFT code, with the learned potential PET-MAD choosing the steps (166 atoms): 8,248 s on 16 vCPUs (Intel Xeon).", "search for the lowest product with the learned potential PET-MAD and D3(BJ) (166 atoms): 1,118 s on 16 vCPUs (AMD EPYC).", "r²SCAN+rVV10 relaxation of a molecule in our DFT code, with the learned potential PET-MAD choosing the steps, 2 runs (10 atoms): 17 to 27 s each on 8 vCPUs (AMD EPYC).", "r²SCAN+rVV10 single point of a molecule in our DFT code, with a search for lower electronic states, 2 runs (10 atoms): 19 to 24 s each on 8 vCPUs (AMD EPYC).", "rev-vdW-DF2 single point in our DFT code, with a search for lower electronic states, 2 runs (120 to 156 atoms): 59 to 98 s each on 16 vCPUs (AMD EPYC, AMD EPYC 9755).", "RPBE single point in our DFT code, with a search for lower electronic states, 2 runs (120 to 156 atoms): 42 to 43 s each on 16 vCPUs (AMD EPYC).", "HSE06-D3(BJ) single point in our DFT code, with a search for lower electronic states (156 atoms): 20 s on one H100.", "ωB97M-V single point in our DFT code, with a search for lower electronic states (156 atoms): 43 s on one H100.", "rev-vdW-DF2 single point of a molecule in our DFT code, with a search for lower electronic states (46 atoms): 31 s on 16 vCPUs (AMD EPYC).", "RPBE single point of a molecule in our DFT code, with a search for lower electronic states (46 atoms): 21 s on 16 vCPUs (AMD EPYC).", "HSE06-D3(BJ) single point of a molecule in our DFT code, with a search for lower electronic states (46 atoms): 11 s on one H200.", "ωB97M-V single point of a molecule in our DFT code, with a search for lower electronic states (46 atoms): 20 s on one H200.", "rev-vdW-DF2 single point of a molecule in our DFT code, with a search for lower electronic states (10 atoms): 45 s on 8 vCPUs (Intel Xeon).", "RPBE single point of a molecule in our DFT code, with a search for lower electronic states (10 atoms): 10 s on 8 vCPUs (AMD EPYC).", "HSE06-D3(BJ) single point of a molecule in our DFT code, with a search for lower electronic states (10 atoms): 48 s on 8 vCPUs (Intel Xeon).", "ωB97M-V single point of a molecule in our DFT code, with a search for lower electronic states (10 atoms): 66 s on 8 vCPUs (AMD EPYC).", "HSE06-D3(BJ) single point in our DFT code, with a search for lower electronic states (120 atoms): 18 s on one H200.", "ωB97M-V single point in our DFT code, with a search for lower electronic states (120 atoms): 41 s on one H200.", "rev-vdW-DF2 single points on 4 structures in our DFT code, with a search for lower electronic states (166 atoms): 425 s on 16 vCPUs (Intel Xeon).", "RPBE single points on 4 structures in our DFT code, with a search for lower electronic states (166 atoms): 314 s on 16 vCPUs (Intel Xeon).", "HSE06-D3(BJ) single points on 4 structures in our DFT code, with a search for lower electronic states (166 atoms): 91 s on one H100.", "ωB97M-V single points on 4 structures in our DFT code, with a search for lower electronic states (166 atoms): 186 s on one H100.", "r²SCAN+rVV10 force constants by finite differences in our DFT code, 6 runs (46 to 166 atoms): 523 to 2,868 s each on 16 vCPUs (AMD EPYC, Intel Xeon).", "r²SCAN+rVV10 force constants by finite differences in our DFT code (10 atoms): 84 s on 8 vCPUs (AMD EPYC)."]}